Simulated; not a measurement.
{"formula": "InSiS3", "space_group": "C2/m", "property": "point defect", "of": {"defect": "As on S's site", "site": ["S", "4i", 0.4303, 0, 0.7359]}, "method": {"name": "HSE06 supercell at one k-point, with the atoms held where r²SCAN+rVV10 left them after a search in PBEsol, and corrected for its size", "program": "VASP 6.6.1, with our DFT code for the band gap and the permittivities, and pydefect 0.10.1 for the correction", "known_error": "Only two deep acceptors' levels were checked, which were 0.06 and 0.13 eV deeper than measured; it binds localised holes less deeply than our study in r²SCAN, by up to 2 eV in the widest gaps."}, "notes": ["Charges from +3 to −1 were calculated, in a supercell of 50 atoms whose images lie 10.3 Å apart. There, at one mean-value k-point, away from Γ, VASP relaxed 17 defect structures with PBEsol, and then, with r²SCAN+rVV10, the best at each charge that the defect held. A relaxation stops, often at its first step in the second functional, once it is predicted to gain under 4 meV more in the first or 8 meV in the second, and that gain is counted. One that runs out of steps may have up to 50 meV left. The size correction (after Kumagai and Oba) uses a static permittivity of 7.3 to 14.6 by axis. Of three sites it is on the one that is lowest at a charge of −1, by 0.10 and 0.19 eV in PBEsol. Its other charges were started only there, and on another site its levels may differ.", "VASP then ran HSE06 on six of the defect's structures and on the perfect cell, with the atoms held. Those are the states that were stable in r²SCAN or might become so, and the hybrid hasn't tested any other charge. The valence-band top is the perfect cell's highest level, moved by r²SCAN's step from its k-point to the true top, and the gap of 2.3 eV is HSE06's by our DFT code.", "Only the nearest neighbours are listed, so longer bonds may be left out.", "The remaining notes are on the crystal's structure and ground state.", "The gap in r²SCAN+rVV10 is typically 20 to 30% too narrow, by our tests."], "caution": "Some of these results are doubtful; see the notes after them.", "structure": {"cell": {"a": 11.987, "b": 3.532, "c": 10.344, "beta": 91.49}, "sites": [["In", "4i", 0.0937, 0, 0.082], ["Si", "4i", 0.3942, 0, 0.2956], ["S", "4i", 0.1464, 0, 0.5897], ["S", "4i", 0.3091, 0, 0.1141], ["S", "4i", 0.4303, 0, 0.7359]], "relaxed_in": "r²SCAN+rVV10", "starting_structure": "a calculated one from the Alexandria database"}, "values": {"host_band_gap_eV": 2.29, "stable_charges": [3, 1, -1], "further_charges_may_be_stable": true, "transition_levels": [{"charges": "+3/+1", "above_valence_band_eV": 0.08, "below_conduction_band_eV": 2.21}, {"charges": "+1/-1", "above_valence_band_eV": 0.83, "below_conduction_band_eV": 1.46}]}, "ground_state": {"method": "r²SCAN+rVV10", "program": "our DFT code", "energy_above_hull_meV_per_atom": 61, "magnetic_order": "none"}, "notes_on_the_results": {"notes": ["As the Fermi level rises through the gap, the defect's charge goes from +3 to +1, then −1. (+3/+1) lies 0.08 eV above the valence-band top and 2.21 eV below the conduction-band bottom. It takes more than one electron at once, but there the charge +2 lies 0.05 eV higher, so near that a negative U isn't shown. (+1/−1) lies 0.83 eV above the valence-band top and 1.46 eV below the conduction-band bottom. It takes more than one electron at once (negative U), and there the charge 0 lies 0.13 eV higher.", "Counting from the valence-band top, the study from r²SCAN+rVV10's energies, in the same gap, has (+3/+1) at 0.12 eV; (+1/0) at 0.71 eV; (0/−1) at 0.86 eV. That study's energy at a charge of 0 isn't plain r²SCAN's, whose self-interaction tends to spread a carrier. The trapped hole's energy is taken from its orbital, as calculated in the same structure without that carrier.", "At a charge of −1, it has 1 Si at 2.30 Å and 2 In at 2.59 Å, where S had 1 Si at 2.14 Å and 2 In at 2.60 Å, and lies 0.3 Å off the site. At a charge of +1, it has 1 S at 2.36 Å, 1 Si at 2.37 Å and 1 In at 2.80 Å, where S had 1 Si at 2.14 Å and 2 In at 2.60 Å (of which 1 In is now 3.26 Å away), and lies 0.7 Å off the site, and one S atom has moved 0.8 Å towards the defect's site. At a charge of +3, it has 1 Si at 2.32 Å and 2 In at 2.61 Å, where S had 1 Si at 2.14 Å and 2 In at 2.60 Å, and lies 0.3 Å off the site.", "With self-interaction taken out, the study in r²SCAN traps a hole 0.86 eV from the valence-band top, at a charge of 0. Methods can differ by half an eV or more on such a carrier, even on one structure.", "That near the valence-band top, and at so high a charge, (+3/+1) may not lie in the gap at all, given the error of the correction for the cell's size.", "In the study in r²SCAN, the last hole at a charge of +3 is bound hardly more deeply, if at all, than one that traps itself in the perfect crystal, which gains perhaps 0.27 eV with its self-interaction avoided. So it may belong or pass to the host, and that charge may not be stable.", "The remaining notes are on the crystal's structure and ground state.", "The crystal lies 61 meV per atom above another structure of this formula, one built by analogy with a form of InSiTe₃, in space group P-31m."]}, "run_times": {"this_property": ["Our DFT code, r²SCAN single point, 2 runs (10 atoms): 8 s (60 k-points) and 14 s (192 k-points) on 4 vCPUs (AMD EPYC).", "Our DFT code, r²SCAN single point with band energies (10 atoms, 60 k-points, bands at 105 k-points): 8 s on 16 vCPUs (AMD EPYC).", "Our DFT code, r²SCAN single point with band energies, 2 runs (10 atoms, 60 k-points): 9 s (bands at 44 k-points) and 11 s (bands at 33 k-points) on 4 vCPUs (AMD EPYC).", "Our DFT code, HSE06 single point with band energies (10 atoms, 60 k-points, bands at 6 k-points): 86 s on 16 vCPUs (AMD EPYC).", "Our DFT code, r²SCAN single point with band energies (10 atoms, 96 k-points, bands at 4 k-points): 14 s on 4 vCPUs (Intel Xeon).", "Our DFT code, r²SCAN DFPT Γ-point phonons, permittivity and Born charges with their ground state (10 atoms, 80 k-points, further k-points of its own for the field's response): 22 s on 16 vCPUs (AMD EPYC).", "pydefect, finite-size charge corrections, 48 runs: 2 to 4 s each on 4 vCPUs, summing to 2.0 min.", "Its runs, timed or not, include those on the perfect crystal, and the semilocal search for the defect's structures."]}}